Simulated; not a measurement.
{"formula": "TlRhF4", "space_group": "C2/c", "property": "electric field gradients and quadrupole couplings", "method": {"name": "r²SCAN", "program": "dft", "known_error": "In our tests on 74 crystals, 83 quadrupole couplings of various elements lay typically 10% from the measured ones, and within 25% four times in five, though small ones can be far off."}, "notes": ["The gradients are for atoms at rest. Vzz is the tensor's principal value of largest size. A site's number counts its element's sites in the structure's order.", "Spin–orbit coupling is left out, which can move the gradients at and beside Tl. In our tests it moved some heavy elements' by next to nothing, and Bi's in Bi₂Se₃ by over half.", "We haven't compared a gradient at Tl with measurement, so the known error doesn't cover it.", "The remaining notes are on the crystal's structure and ground state.", "In our tests on compounds of Rh, Ir, Pd, Pt or Au with oxygen or a halogen, the gap in r²SCAN was typically 30 to 50% narrower than HSE06's, which may itself be too wide."], "structure": {"cell": {"a": 14.154, "b": 5.191, "c": 5.206, "beta": 111.45}, "sites": [["Tl", "4e", 0, 0.2325, 0.25], ["Rh", "4c", 0.25, 0.25, 0], ["F", "8f", 0.1062, 0.3468, 0.8919], ["F", "8f", 0.2095, 0.0772, 0.6339]], "relaxed_in": "r²SCAN", "starting_structure": "a calculated one from the Open Quantum Materials Database"}, "values": {"sites": {"Tl": {"Vzz_1e21_V_per_m2": -5.84, "asymmetry": 0.68}, "Rh": {"Vzz_1e21_V_per_m2": -8.97, "asymmetry": 0.09}, "F1": {"Vzz_1e21_V_per_m2": 15.7, "asymmetry": 0.05, "Vzz_axis": "towards a neighbouring Rh"}, "F2": {"Vzz_1e21_V_per_m2": 17.3, "asymmetry": 0.67, "Vzz_axis": "at 24° to its shortest bond (to Rh)"}}}, "ground_state": {"method": "r²SCAN", "program": "dft", "energy_above_hull_meV_per_atom": 0, "magnetic_order": "none"}, "notes_on_the_results": {"notes": ["By Löwdin's projections, F1's p orbital along the axis of Vzz holds 1.71 electrons, and the two across it 1.94 each on average; F2's p orbital along the axis of Vzz holds 1.69 electrons, and the two across it 1.93 each on average. These counts move charge from anions to cations, so they compare only between sites with like neighbours, and to about 0.03 electron. In our tests such counts followed large changes of a gradient, but not always those of about 10%."]}, "run_times": {"this_property": ["r²SCAN single point with electric field gradients (12 atoms, 200 k-points): 20 s on 4 vCPUs (Intel Xeon).", "r²SCAN single point (12 atoms, 200 k-points): 25 s on 4 vCPUs (Intel Xeon).", "Together these used 3.0 vCPU-minutes."]}}